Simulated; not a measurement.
{"formula": "SiO2", "space_group": "P1", "property": "spin–orbit splittings at the band edges", "method": {"name": "r²SCAN with spin–orbit coupling", "program": "dft", "known_error": "In our tests on 11 semiconductors with no atom heavier than tellurium, r²SCAN's split-off energies were typically 5% under the measured ones (in Carrier and Wei, arXiv:cond-mat/0403409), while its gaps are usually too narrow, and its spin splittings have had only one test against measurement (Sakano et al., arXiv:1205.3005)."}, "notes": ["The bands, and so the gap, were made self-consistent with spin–orbit coupling, with no atom moved.", "Coordinates of k are in the reciprocal axes of the conventional cell.", "The remaining notes are on the crystal's structure and ground state.", "The gap in r²SCAN is typically 20 to 30% too narrow, by our tests."], "caution": "The crystal's structure or ground state is in some doubt; see the notes after the results.", "structure": {"cell": {"a": 8.614, "b": 8.653, "c": 16.478, "alpha": 91.14, "beta": 90.11, "gamma": 119.79}, "sites": [["Si", "1a", 0, 0, 0], ["Si", "1a", 0.0088, 0.3514, 0.5942], ["Si", "1a", 0.0187, 0.3397, 0.0716], ["Si", "1a", 0.0308, 0.024, 0.5396], ["Si", "1a", 0.291, 0.0083, 0.2597], ["Si", "1a", 0.2974, 0.6857, 0.3318], ["Si", "1a", 0.3263, 0.6816, 0.8344], ["Si", "1a", 0.3334, 0.0289, 0.7813], ["Si", "1a", 0.3309, 0.0062, 0.0718], ["Si", "1a", 0.3404, 0.6811, 0.5188], ["Si", "1a", 0.3618, 0.6782, 0.0213], ["Si", "1a", 0.3751, 0.0256, 0.5933], ["Si", "1a", 0.6367, 0.6683, 0.7477], ["Si", "1a", 0.6439, 0.3714, 0.8508], ["Si", "1a", 0.6415, 0.3351, 0.3139], ["Si", "1a", 0.6561, 0.7002, 0.2923], ["Si", "1a", 0.6761, 0.6625, 0.5602], ["Si", "1a", 0.6782, 0.3665, 0.0387], ["Si", "1a", 0.6874, 0.3321, 0.5014], ["Si", "1a", 0.695, 0.7016, 0.1048], ["Si", "1a", 0.9663, 0.3547, 0.7808], ["Si", "1a", 0.9669, 1.0022, 0.8126], ["Si", "1a", 0.9815, 0.3415, 0.2582], ["Si", "1a", 0.9881, 0.0307, 0.3524], ["O", "1a", 0.0228, 0.2074, 0.8001], ["O", "1a", 0.0303, 0.3102, 0.1673], ["O", "1a", 0.0613, 0.069, 0.4446], ["O", "1a", 0.0663, 0.2, 0.5906], ["O", "1a", 0.0652, 0.2064, 0.0215], ["O", "1a", 0.1038, 0.9684, 0.2983], ["O", "1a", 0.1113, 0.5452, 0.2879], ["O", "1a", 0.1169, 0.5455, 0.8172], ["O", "1a", 0.1239, 0.9686, 0.7796], ["O", "1a", 0.16, 0.5422, 0.0488], ["O", "1a", 0.1697, 0.9636, 0.5706], ["O", "1a", 0.1661, 0.9652, 0.0116], ["O", "1a", 0.1771, 0.5408, 0.5723], ["O", "1a", 0.2592, 0.9676, 0.1635], ["O", "1a", 0.2683, 0.6808, 0.4285], ["O", "1a", 0.3577, 0.8822, 0.2997], ["O", "1a", 0.3646, 0.8824, 0.8257], ["O", "1a", 0.3818, 0.6589, 0.925], ["O", "1a", 0.4066, 0.0527, 0.6899], ["O", "1a", 0.4101, 0.8791, 0.0451], ["O", "1a", 0.4212, 0.8755, 0.5617], ["O", "1a", 0.4412, 0.2156, 0.8315], ["O", "1a", 0.4418, 0.6388, 0.7702], ["O", "1a", 0.4416, 0.2135, 0.2775], ["O", "1a", 0.4491, 0.635, 0.31], ["O", "1a", 0.4851, 0.2111, 0.0662], ["O", "1a", 0.4971, 0.6306, 0.5136], ["O", "1a", 0.5064, 0.2109, 0.5505], ["O", "1a", 0.4972, 0.6312, 0.0676], ["O", "1a", 0.6316, 0.6104, 0.654], ["O", "1a", 0.6523, 0.2819, 0.4061], ["O", "1a", 0.6679, 0.4193, 0.9464], ["O", "1a", 0.688, 0.5487, 0.8032], ["O", "1a", 0.6949, 0.5412, 0.3118], ["O", "1a", 0.7013, 0.7568, 0.199], ["O", "1a", 0.745, 0.5386, 0.5175], ["O", "1a", 0.7402, 0.5415, 0.0963], ["O", "1a", 0.7785, 0.3016, 0.8231], ["O", "1a", 0.7773, 0.3012, 0.2589], ["O", "1a", 0.7818, 0.8722, 0.3495], ["O", "1a", 0.7856, 0.8755, 0.7617], ["O", "1a", 0.8205, 0.2984, 0.0471], ["O", "1a", 0.8295, 0.8675, 0.5543], ["O", "1a", 0.846, 0.2975, 0.5306], ["O", "1a", 0.8381, 0.8753, 0.0582], ["O", "1a", 0.9315, 0.9543, 0.9072], ["O", "1a", 0.9445, 0.3661, 0.6842], ["O", "1a", 1.0069, 0.212, 0.3185]], "relaxed_in": "r²SCAN", "starting_structure": "a calculated one from the Materials Project"}, "values": {"r²SCAN_gap_without_the_coupling_eV": 6.39, "r²SCAN_gap_with_the_coupling_eV": 6.39, "valence_top_at": "near k = (0.54, −0.25, 0)", "conduction_bottom_at": "Γ", "valence_spin_splitting_meV": 2, "conduction_spin_splitting_meV": 0, "conduction_spin_splitting_coefficient_α_eV_Å": "under 0.05"}, "measured": ["Measured on SiO2 (amorphous, fused silica): band gap 9.0 eV (298 K).", "Measured on SiO2 (quartz, P3121): band gap 9.0 eV (approximate).", "Measured on SiO2 (hexagonal, P3121): band gap 8.9 eV (direct)."], "ground_state": {"method": "r²SCAN", "program": "dft", "energy_above_hull_meV_per_atom": 7, "magnetic_order": "none"}, "notes_on_the_results": {"notes": ["Without the coupling, neither edge is a threefold level that lies clear of the other bands, so no split-off energy is given.", "Spins at the valence edge: the band's two branches lie 2.0 meV apart. The edge lies 0.194 Å⁻¹ from the zone-boundary point k = (0.5, 0, 0), where time reversal makes them meet, and 8.0 meV higher than the band there. That is more than the splitting, so the edge has been moved by something else, and no linear coefficient describes it.", "Spins at the conduction edge: the band's two branches lie within 1 meV of each other. Near Γ they have no splitting that is linear in k, or one with a coefficient under 0.05 eV Å.", "The remaining notes are on the crystal's structure and ground state.", "The crystal lies 7 meV per atom above another structure of this formula, a measured one (COD 9005017) in space group P3_221."]}, "run_times": {"this_property": ["r²SCAN+SOC single point with band energies (72 atoms, 12 k-points, with a search for the band edges over many further k-points): 9.3 min on 16 vCPUs (AMD EPYC)."]}}